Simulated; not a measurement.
{"guest": "Sn", "face": "Nb(110)", "about": "Sn in place of Nb, from the face inwards. That bears on whether it gathers at the face of a growing film of Nb, or is buried in it.", "method": "Plane-wave PAW DFT in VASP 6.6.1, with its usual datasets at 450 eV. rev-vdW-DF2 made the structures, from the proposals of the learned potential PET-MAD. RPBE, BEEF-vdW and r²SCAN+rVV10 are single points on those, with all lengths scaled to each one's own lattice. The face is an ideal one, in a small cell with no other defect, and energies are electronic unless they say otherwise. The slab is Nb48, 11.6 Å thick with its lowest 16 atoms held, in a cell of 0.61 nm² by 25.1 Å. Its k-mesh is 3×3 for structures and 4×4 shifted for energies, which are extrapolated from a Gaussian smearing of 0.2 eV, and have a dipole correction. The slab's runs have no spin, and each state was tested for a magnet from one start in rev-vdW-DF2. Against rev-vdW-DF2's, lengths are +1.2% in RPBE, +0.8% in BEEF-vdW, +0.1% in r²SCAN+rVV10. The guest is counted from solid α-Sn, and the atom that it replaces from solid Nb.", "search": "One Nb atom was replaced in each of 3 of its planes. At each site, PET-MAD relaxed 32 starts up to 1.5 Å off the site, and DFT the lowest one or two that stayed within 2.4 Å of it and left the other atoms on theirs. Any structure in which whole planes of the film had slid was set aside, even if lower, since these values are for the unfaulted film. The guest may be lower between the atoms, on top of the face, or where a neighbour has filled the site, none of which is sought here, and nor is any barrier.", "known_errors": ["Our check against measurements, mostly quoted ones, had only lone atoms in pure metals, with no halogen and only two on a lattice site. It added the interstitials' zero-point energies. For the deepest H's energy against the enthalpy of solution in the bulk, in 14 cases (H), rev-vdW-DF2 was off by a mean 0.11 eV (24% of their mean size), and by 21% in the changes between them, which met our mark. The first figure is 42% in RPBE, 52% in BEEF-vdW and 23% in r²SCAN+rVV10. For the face's state against the deepest, beside the enthalpy of segregation, in 15 cases (C, S, Si and H), rev-vdW-DF2 was off by a mean 0.29 eV (23% of their mean size), and by 56% in the changes between them, which missed our mark. The first figure is 25% in RPBE, 25% in BEEF-vdW and 30% in r²SCAN+rVV10. Those on a lattice site were off by 0.70 eV (50%) and 0.75 eV (79%), against measurements that we had marked beforehand as weak.", "In random samples, the differences between a case's states and tops moved by a mean 0.01 eV (1% of their mean size) and at most 0.10 eV, in 174 cases, with two more k-points each way in rev-vdW-DF2. Lone atoms' formation energies then moved by a mean 0.01 eV (1% of their mean size) and at most 0.14 eV, in 171 cases. The Bader charges' grid wasn't tested.", "Our DFT code, a second code with its own datasets, differed on the energies between states and tops by a mean 0.02 eV (1% of their mean size) and at most 0.14 eV, in 122 cases, and in r²SCAN+rVV10 by a mean 0.02 eV (1% of their mean size) and at most 0.15 eV, in 122 cases. It didn't repeat the formation energies.", "On lattice sites, a larger slab moved those differences in rev-vdW-DF2 by a mean 0.11 eV (13% of their mean size) and at most 0.53 eV, in 18 cases, and the formation energies by a mean 0.09 eV (5% of their mean size) and at most 0.59 eV, in 20 cases.", "Between the atoms, a larger slab moved those differences in rev-vdW-DF2 by a mean 0.08 eV (4% of their mean size) and at most 0.37 eV, in 9 cases, and the formation energies by a mean 0.05 eV (4% of their mean size) and at most 0.20 eV, in 9 cases.", "With three times the starts, on the same potential, 1 of 119 states and 1 of 15 tops were new or over 0.05 eV lower."], "sites": [{"site_under_the_outermost_atoms_Å": 0.0, "the_guest_lies": "in the site", "formation_energy_eV": {"rev-vdW-DF2": -1.63, "RPBE": -1.53, "BEEF-vdW": -1.57, "r²SCAN+rVV10": -1.87, "range": "0.34 eV, 21% of their mean size", "signs": "agree"}, "energy_over_that_at_4.6_Å_eV": {"rev-vdW-DF2": -0.94, "RPBE": -0.97, "BEEF-vdW": -0.98, "r²SCAN+rVV10": -0.92, "range": "0.06 eV, 6% of their mean size", "signs": "agree"}, "in_rev-vdW-DF2": {"move_off_the_site_Å": 0.36, "height_over_the_clean_face's_outermost_atoms_Å": 0.36, "nearest_neighbours_Å": {"Nb": [3.0, 3.0, 3.0, 3.0, 3.09, 3.09, 3.19, 3.19, 3.48, 3.48]}, "bader_charge_e": -0.66, "largest_move_of_a_film_atom_Å": 0.14, "it_and_its_neighbours_Å": "Sn 0.00 0.00 0.36; Nb 2.80 1.02 -0.03; Nb 0.03 2.98 -0.03; Nb -0.03 -2.98 -0.03; Nb -2.80 -1.02 -0.03; Nb 1.35 -0.95 -2.25; Nb -1.35 0.95 -2.25; Nb -2.59 1.83 0.02; Nb 2.59 -1.83 0.02; Nb -1.35 -1.91 -2.21; Nb 1.35 1.91 -2.21"}}, {"site_under_the_outermost_atoms_Å": 2.2, "the_guest_lies": "in the site", "formation_energy_eV": {"rev-vdW-DF2": -0.19, "RPBE": -0.07, "BEEF-vdW": -0.11, "r²SCAN+rVV10": -0.45, "range": "0.38 eV, 185% of their mean size", "signs": "agree"}, "energy_over_that_at_4.6_Å_eV": {"rev-vdW-DF2": 0.49, "RPBE": 0.49, "BEEF-vdW": 0.48, "r²SCAN+rVV10": 0.49, "range": "0.01 eV, 2% of their mean size", "signs": "agree"}, "in_rev-vdW-DF2": {"move_off_the_site_Å": 0.02, "height_over_the_clean_face's_outermost_atoms_Å": -2.27, "nearest_neighbours_Å": {"Nb": [2.89, 2.89, 2.89, 2.9, 2.91, 2.91, 2.92, 2.92, 3.22, 3.22, 3.23, 3.23, 3.23, 3.23]}, "bader_charge_e": -0.63, "largest_move_of_a_film_atom_Å": 0.12, "it_and_its_neighbours_Å": "Sn 0.00 0.00 -2.27; Nb 2.73 0.96 -2.20; Nb -0.01 2.89 -2.20; Nb 0.01 -2.89 -2.20; Nb -2.73 -0.96 -2.20; Nb 1.38 -0.97 -4.63; Nb -1.38 0.98 -4.63; Nb -1.39 0.99 0.10; Nb 1.39 -0.99 0.10; Nb 1.31 1.86 0.01; Nb -1.31 -1.86 0.01; Nb -2.63 1.86 -2.22; Nb 2.63 -1.86 -2.22; Nb -1.33 -1.88 -4.54; Nb 1.33 1.88 -4.54"}}, {"site_under_the_outermost_atoms_Å": 4.6, "the_guest_lies": "in the site", "formation_energy_eV": {"rev-vdW-DF2": -0.69, "RPBE": -0.56, "BEEF-vdW": -0.59, "r²SCAN+rVV10": -0.95, "range": "0.39 eV, 56% of their mean size", "signs": "agree"}, "in_rev-vdW-DF2": {"move_off_the_site_Å": 0.04, "height_over_the_clean_face's_outermost_atoms_Å": -4.54, "nearest_neighbours_Å": {"Nb": [2.92, 2.92, 2.92, 2.92, 2.94, 2.94, 2.94, 2.94, 3.22, 3.22, 3.27, 3.27, 3.3, 3.3]}, "bader_charge_e": -0.73, "largest_move_of_a_film_atom_Å": 0.12, "it_and_its_neighbours_Å": "Sn 0.00 0.00 -4.54; Nb -2.76 -0.97 -4.55; Nb 0.00 -2.92 -4.55; Nb 0.00 2.92 -4.55; Nb 2.76 0.97 -4.55; Nb -1.37 0.97 -2.13; Nb 1.37 -0.97 -2.13; Nb 1.37 -0.96 -6.95; Nb -1.37 0.97 -6.95; Nb -2.63 1.86 -4.55; Nb 2.63 -1.86 -4.55; Nb -1.33 -1.89 -2.22; Nb 1.34 1.89 -2.22; Nb -1.34 -1.89 -6.88; Nb 1.34 1.90 -6.88"}}], "run_times": ["rev-vdW-DF2 single points on a crystal at several volumes in VASP, 2 runs (1 to 2 atoms): 382 to 444 s each on 16 vCPUs (AMD EPYC).", "RPBE single points on a crystal at several volumes in VASP, 2 runs (1 to 2 atoms): 25 to 39 s each on 16 vCPUs (Intel Xeon).", "BEEF-vdW single points on a crystal at several volumes in VASP, 2 runs (1 to 2 atoms): 380 to 406 s each on 16 vCPUs (AMD EPYC, Intel Xeon).", "r²SCAN+rVV10 single points on a crystal at several volumes in VASP, 2 runs (1 to 2 atoms): 96 to 303 s each on 16 vCPUs (AMD EPYC).", "a search with the learned potential PET-MAD, 4 runs (48 atoms): 37 to 98 s each on 16 vCPUs (AMD EPYC).", "rev-vdW-DF2 relaxation of a slab in VASP, with the learned potential PET-MAD choosing the steps, 5 runs (48 atoms): 1,000 to 2,501 s each on 16 vCPUs (AMD EPYC, Intel Xeon).", "rev-vdW-DF2 single point on a slab in VASP, with Bader's charges by critic2, 4 runs (48 atoms): 1,199 to 4,712 s each on 16 vCPUs (AMD EPYC).", "RPBE, BEEF-vdW and r²SCAN+rVV10 single points on a slab in VASP, 4 runs (48 atoms): 4,356 to 11,093 s each on 16 vCPUs (AMD EPYC).", "rev-vdW-DF2 test for spin in VASP, 4 runs (48 atoms): 1,740 to 3,822 s each on 16 vCPUs (AMD EPYC, Intel Xeon)."]}